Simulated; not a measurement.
{"material": "Hg₀.₅Zn₀.₅Te/In₀.₄₃₇₅Al₀.₅₆₂₅Sb on Hg₀.₅Zn₀.₅Te(110)", "family": "junctions between semiconductors of different families", "design": {"substrate": "Hg0.5Zn0.5Te", "face": "110", "first": "Hg0.5Zn0.5Te", "second": "In0.4375Al0.5625Sb"}, "junction": "Hg₀.₅Zn₀.₅Te/In₀.₄₃₇₅Al₀.₅₆₂₅Sb on Hg₀.₅Zn₀.₅Te(110)", "substrate": "Hg0.5Zn0.5Te", "face": "110", "method": "VASP. Each layer is strained to the substrate's lattice and relaxed in r²SCAN+rVV10. Its band edges are HSE06's, plus the shift that spin–orbit coupling gives the valence edge in r²SCAN. A superlattice of the two, relaxed in r²SCAN, lines them up. An alloy's conduction edge is the centre of its lowest unfolded valley. Its valence edge comes from the centre of its cell's three top levels, split again by the standard three-band formula, with its parents' calculated splitting under this strain and the cell's own strength of spin–orbit coupling.", "check_against_measurements": {"summary": "Against 14 measured junctions between families, the barrier for holes missed by 0.38 eV on average and by up to 0.75. Ten have germanium or its tin alloy as one side, six of them from one laboratory, and all ten steps came out too large in size. Only two join a III–V to a II–VI, and both came out about 0.2 eV too small. The other two, with silicon and copper chloride, came out 0.6 eV too small, and silicon-rich layers were left out of these rules after that was seen. Ten were measured on (001), where the offset depends on the interface's make-up, and all were calculated on (110). Barriers for electrons missed by 0.34 on average, their changes were no better than predicting none, and the gaps weren't scored.", "properties": {"barrier for holes": {"bar": "missed, with values 0.38 eV off on average against a bar of 0.34, though its error in a change is 0.17 where predicting no change has 0.49", "least_change_taken_as_resolved": "0.65 eV"}}, "failed": {"barrier for electrons": "an error in a change of 0.34 eV, against a bar of 0.17 and 0.33 for predicting no change"}}, "limits": "The atoms are at rest and the interfaces abrupt. Each layer is taken as coherent and uniform, whether or not it could be grown so. This method's gaps are mostly too small, by up to about 0.3 eV in cubic III–V compounds, 0.5 in cubic II–VI ones and 0.9 in ZnO, so it can close a narrow gap that is really open. Real interfaces between families mix and dope each other, which is left out. Against the centre of the top levels in cells of 256 atoms, in r²SCAN without spin–orbit coupling, an alloy's valence edge was mostly within 0.04 eV, but up to 0.12 too low in alloys of very unlike anions, whose highest, partly localised level lay up to 0.18 above it. The small cell also mixes the valleys, so the conduction edge can lie 0.3 eV above the cell's lowest level, and is then uncertain by about 0.1.", "definition": "A barrier is the step in energy that a carrier meets in passing from the first layer into the second, as the mean of the superlattice's two interfaces. For electrons it is the second layer's conduction edge less the first's, and for holes the first layer's valence edge less the second's.", "barriers_eV": {"HSE06": {"electrons": 0.64, "holes": -0.263}, "HSE06 with spin–orbit coupling": {"electrons": 0.64, "holes": -0.223}}, "alignment_as_calculated": "of type II, with electrons in the first layer and holes in the second, whose edges lie 0.49 eV apart (within the method's error of touching), though its smaller barrier is near enough to zero for the method's error to change the type", "first_layer": {"material": "Hg0.5Zn0.5Te", "cell": "one special quasirandom structure of 32 atoms", "unstrained_a_by_Vegards_law_A": 6.312, "mean_strain_in_plane_percent": 0.0, "strain_along_growth_axis_percent": -0.2, "mean_tensile_stress_in_plane_GPa": 0.1, "mean_bond_lengths_A": {"Hg–Te": 2.82, "Zn–Te": 2.65}, "band_gap_eV": {"HSE06": 0.96, "HSE06 with spin–orbit coupling": 0.709}, "HSE06_valleys_above_conduction_edge_eV": {"Γ": [0.0], "L": [0.89, 0.89, 0.9, 0.91], "Δ": [1.69, 1.7, 1.65], "X": [1.68, 1.68, 1.66]}, "splitting_of_top_two_valence_bands_from_its_parents_under_this_strain_eV": 0.0, "small_cells_own_highest_level_above_the_valence_edge_eV": 0.033, "structure_before_relaxing": {"cell_A": [[8.927, 0.0, 0.0], [0.0, 12.624, 0.0], [0.0, 0.0, 8.927]], "symbols": ["Hg", "Te", "Hg", "Te", "Zn", "Te", "Hg", "Te", "Hg", "Te", "Hg", "Te", "Hg", "Te", "Zn", "Te", "Zn", "Te", "Hg", "Te", "Zn", "Te", "Zn", "Te", "Hg", "Te", "Zn", "Te", "Zn", "Te", "Zn", "Te"], "positions_A": [[0.0, 0.0, 1.116], [0.0, 1.578, 3.347], [2.232, 3.156, 3.347], [2.232, 4.734, 1.116], [0.0, 0.0, 5.579], [0.0, 1.578, 7.811], [2.232, 3.156, 7.811], [2.232, 4.734, 5.579], [0.0, 6.312, 1.116], [0.0, 7.89, 3.347], [2.232, 9.468, 3.347], [2.232, 11.046, 1.116], [0.0, 6.312, 5.579], [0.0, 7.89, 7.811], [2.232, 9.468, 7.811], [2.232, 11.046, 5.579], [4.463, 0.0, 1.116], [4.463, 1.578, 3.347], [6.695, 3.156, 3.347], [6.695, 4.734, 1.116], [4.463, 0.0, 5.579], [4.463, 1.578, 7.811], [6.695, 3.156, 7.811], [6.695, 4.734, 5.579], [4.463, 6.312, 1.116], [4.463, 7.89, 3.347], [6.695, 9.468, 3.347], [6.695, 11.046, 1.116], [4.463, 6.312, 5.579], [4.463, 7.89, 7.811], [6.695, 9.468, 7.811], [6.695, 11.046, 5.579]]}, "structure_after_relaxing": {"cell_A": [[8.927, 0.0, 0.0], [0.0, 12.624, 0.0], [0.0, 0.0, 8.908]], "symbols": ["Hg", "Te", "Hg", "Te", "Zn", "Te", "Hg", "Te", "Hg", "Te", "Hg", "Te", "Hg", "Te", "Zn", "Te", "Zn", "Te", "Hg", "Te", "Zn", "Te", "Zn", "Te", "Hg", "Te", "Zn", "Te", "Zn", "Te", "Zn", "Te"], "positions_A": [[-0.043, -0.066, 1.071], [0.003, 1.443, 3.455], [2.283, 3.087, 3.391], [2.225, 4.735, 1.12], [-0.045, -0.058, 5.612], [-0.116, 1.575, 7.678], [2.273, 3.082, 7.755], [2.346, 4.865, 5.572], [-0.05, 6.377, 1.063], [-0.114, 8.027, 3.338], [2.274, 9.533, 3.384], [2.348, 11.047, 0.997], [-0.041, 6.365, 5.61], [0.003, 8.152, 7.79], [2.276, 9.531, 7.749], [2.231, 11.174, 5.687], [4.509, -0.065, 1.069], [4.469, 1.318, 3.338], [6.653, 3.101, 3.381], [6.691, 4.605, 1.0], [4.504, -0.059, 5.606], [4.58, 1.452, 7.792], [6.649, 3.095, 7.751], [6.58, 4.735, 5.683], [4.503, 6.383, 1.072], [4.58, 7.895, 3.456], [6.65, 9.524, 3.385], [6.576, 10.921, 1.114], [4.508, 6.37, 5.612], [4.466, 8.018, 7.678], [6.656, 9.526, 7.755], [6.691, 11.047, 5.571]]}}, "second_layer": {"material": "In0.4375Al0.5625Sb", "cell": "one special quasirandom structure of 32 atoms", "unstrained_a_by_Vegards_law_A": 6.323, "mean_strain_in_plane_percent": -0.17, "strain_along_growth_axis_percent": -0.04, "mean_tensile_stress_in_plane_GPa": -0.1, "mean_bond_lengths_A": {"Al–Sb": 2.679, "In–Sb": 2.81}, "band_gap_eV": {"HSE06": 1.337, "HSE06 with spin–orbit coupling": 1.125}, "HSE06_valleys_above_conduction_edge_eV": {"Γ": [0.0], "L": [0.13, 0.13, 0.12, 0.12], "Δ": [0.35, 0.35, 0.29], "X": [0.44, 0.43, 0.34]}, "splitting_of_top_two_valence_bands_from_its_parents_under_this_strain_eV": 0.015, "small_cells_own_highest_level_above_the_valence_edge_eV": 0.015, "structure_before_relaxing": {"cell_A": [[8.927, 0.0, 0.0], [0.0, 12.624, 0.0], [0.0, 0.0, 8.951]], "symbols": ["In", "Sb", "In", "Sb", "Al", "Sb", "Al", "Sb", "In", "Sb", "In", "Sb", "Al", "Sb", "In", "Sb", "In", "Sb", "Al", "Sb", "Al", "Sb", "Al", "Sb", "Al", "Sb", "In", "Sb", "Al", "Sb", "Al", "Sb"], "positions_A": [[0.0, 0.0, 1.119], [0.0, 1.578, 3.357], [2.232, 3.156, 3.357], [2.232, 4.734, 1.119], [0.0, 0.0, 5.595], [0.0, 1.578, 7.832], [2.232, 3.156, 7.832], [2.232, 4.734, 5.595], [0.0, 6.312, 1.119], [0.0, 7.89, 3.357], [2.232, 9.468, 3.357], [2.232, 11.046, 1.119], [0.0, 6.312, 5.595], [0.0, 7.89, 7.832], [2.232, 9.468, 7.832], [2.232, 11.046, 5.595], [4.463, 0.0, 1.119], [4.463, 1.578, 3.357], [6.695, 3.156, 3.357], [6.695, 4.734, 1.119], [4.463, 0.0, 5.595], [4.463, 1.578, 7.832], [6.695, 3.156, 7.832], [6.695, 4.734, 5.595], [4.463, 6.312, 1.119], [4.463, 7.89, 3.357], [6.695, 9.468, 3.357], [6.695, 11.046, 1.119], [4.463, 6.312, 5.595], [4.463, 7.89, 7.832], [6.695, 9.468, 7.832], [6.695, 11.046, 5.595]]}, "structure_after_relaxing": {"cell_A": [[8.927, 0.0, 0.0], [0.0, 12.624, 0.0], [0.0, 0.0, 8.939]], "symbols": ["In", "Sb", "In", "Sb", "Al", "Sb", "Al", "Sb", "In", "Sb", "In", "Sb", "Al", "Sb", "In", "Sb", "In", "Sb", "Al", "Sb", "Al", "Sb", "Al", "Sb", "Al", "Sb", "In", "Sb", "Al", "Sb", "Al", "Sb"], "positions_A": [[-0.033, 0.049, 1.088], [-0.095, 1.599, 3.435], [2.243, 3.179, 3.393], [2.315, 4.712, 1.024], [-0.03, 0.05, 5.617], [-0.001, 1.695, 7.737], [2.244, 3.181, 7.779], [2.231, 4.828, 5.682], [-0.029, 6.269, 1.086], [0.001, 7.792, 3.446], [2.253, 9.447, 3.407], [2.232, 11.044, 1.12], [-0.029, 6.269, 5.616], [-0.092, 7.89, 7.723], [2.251, 9.445, 7.771], [2.238, 11.22, 5.59], [4.496, 0.047, 1.085], [4.558, 1.578, 3.444], [6.682, 3.176, 3.393], [6.613, 4.617, 1.117], [4.49, 0.043, 5.616], [4.464, 1.675, 7.724], [6.683, 3.179, 7.782], [6.693, 4.732, 5.588], [4.495, 6.263, 1.086], [4.465, 7.715, 3.357], [6.676, 9.448, 3.403], [6.695, 10.944, 1.026], [4.49, 6.272, 5.611], [4.558, 7.812, 7.808], [6.677, 9.446, 7.774], [6.684, 11.122, 5.684]]}}, "superlattice_before_relaxing": {"cell_A": [[8.927, 0.0, 0.0], [0.0, 12.624, 0.0], [0.0, 0.0, 35.694]], "symbols": ["Hg", "Te", "Hg", "Te", "Zn", "Te", "Hg", "Te", "Hg", "Te", "Hg", "Te", "Hg", "Te", "Zn", "Te", "Zn", "Te", "Hg", "Te", "Zn", "Te", "Zn", "Te", "Hg", "Te", "Zn", "Te", "Zn", "Te", "Zn", "Te", "Hg", "Te", "Hg", "Te", "Zn", "Te", "Hg", "Te", "Hg", "Te", "Hg", "Te", "Hg", "Te", "Zn", "Te", "Zn", "Te", "Hg", "Te", "Zn", "Te", "Zn", "Te", "Hg", "Te", "Zn", "Te", "Zn", "Te", "Zn", "Te", "In", "Sb", "In", "Sb", "Al", "Sb", "Al", "Sb", "In", "Sb", "In", "Sb", "Al", "Sb", "In", "Sb", "In", "Sb", "Al", "Sb", "Al", "Sb", "Al", "Sb", "Al", "Sb", "In", "Sb", "Al", "Sb", "Al", "Sb", "In", "Sb", "In", "Sb", "Al", "Sb", "Al", "Sb", "In", "Sb", "In", "Sb", "Al", "Sb", "In", "Sb", "In", "Sb", "Al", "Sb", "Al", "Sb", "Al", "Sb", "Al", "Sb", "In", "Sb", "Al", "Sb", "Al", "Sb"], "positions_A": [[8.883, 12.558, 1.071], [0.003, 1.443, 3.455], [2.283, 3.087, 3.391], [2.225, 4.735, 1.12], [8.882, 12.566, 5.612], [8.811, 1.575, 7.678], [2.273, 3.082, 7.755], [2.346, 4.865, 5.572], [8.876, 6.377, 1.063], [8.812, 8.027, 3.338], [2.274, 9.533, 3.384], [2.348, 11.047, 0.997], [8.886, 6.365, 5.61], [0.003, 8.152, 7.79], [2.276, 9.531, 7.749], [2.231, 11.174, 5.687], [4.509, 12.559, 1.069], [4.469, 1.318, 3.338], [6.653, 3.101, 3.381], [6.691, 4.605, 1.0], [4.504, 12.565, 5.606], [4.58, 1.452, 7.792], [6.649, 3.095, 7.751], [6.58, 4.735, 5.683], [4.503, 6.383, 1.072], [4.58, 7.895, 3.456], [6.65, 9.524, 3.385], [6.576, 10.921, 1.114], [4.508, 6.37, 5.612], [4.466, 8.018, 7.678], [6.656, 9.526, 7.755], [6.691, 11.047, 5.571], [8.883, 12.558, 9.979], [0.003, 1.443, 12.363], [2.283, 3.087, 12.299], [2.225, 4.735, 10.028], [8.882, 12.566, 14.521], [8.811, 1.575, 16.586], [2.273, 3.082, 16.664], [2.346, 4.865, 14.48], [8.876, 6.377, 9.971], [8.812, 8.027, 12.246], [2.274, 9.533, 12.292], [2.348, 11.047, 9.906], [8.886, 6.365, 14.518], [0.003, 8.152, 16.698], [2.276, 9.531, 16.658], [2.231, 11.174, 14.595], [4.509, 12.559, 9.978], [4.469, 1.318, 12.246], [6.653, 3.101, 12.29], [6.691, 4.605, 9.908], [4.504, 12.565, 14.515], [4.58, 1.452, 16.7], [6.649, 3.095, 16.659], [6.58, 4.735, 14.591], [4.503, 6.383, 9.98], [4.58, 7.895, 12.364], [6.65, 9.524, 12.293], [6.576, 10.921, 10.023], [4.508, 6.37, 14.521], [4.466, 8.018, 16.586], [6.656, 9.526, 16.663], [6.691, 11.047, 14.48], [8.894, 0.049, 18.904], [8.832, 1.599, 21.252], [2.243, 3.179, 21.21], [2.315, 4.712, 18.841], [8.897, 0.05, 23.434], [8.926, 1.695, 25.554], [2.244, 3.181, 25.596], [2.231, 4.828, 23.499], [8.898, 6.269, 18.903], [0.001, 7.792, 21.263], [2.253, 9.447, 21.224], [2.232, 11.044, 18.937], [8.897, 6.269, 23.433], [8.835, 7.89, 25.54], [2.251, 9.445, 25.588], [2.238, 11.22, 23.407], [4.496, 0.047, 18.902], [4.558, 1.578, 21.26], [6.682, 3.176, 21.21], [6.613, 4.617, 18.934], [4.49, 0.043, 23.433], [4.464, 1.675, 25.541], [6.683, 3.179, 25.599], [6.693, 4.732, 23.405], [4.495, 6.263, 18.903], [4.465, 7.715, 21.174], [6.676, 9.448, 21.22], [6.695, 10.944, 18.843], [4.49, 6.272, 23.428], [4.558, 7.812, 25.625], [6.677, 9.446, 25.591], [6.684, 11.122, 23.501], [8.894, 0.049, 27.843], [8.832, 1.599, 30.191], [2.243, 3.179, 30.148], [2.315, 4.712, 27.78], [8.897, 0.05, 32.373], [8.926, 1.695, 34.492], [2.244, 3.181, 34.534], [2.231, 4.828, 32.438], [8.898, 6.269, 27.841], [0.001, 7.792, 30.202], [2.253, 9.447, 30.162], [2.232, 11.044, 27.875], [8.897, 6.269, 32.371], [8.835, 7.89, 34.478], [2.251, 9.445, 34.527], [2.238, 11.22, 32.345], [4.496, 0.047, 27.841], [4.558, 1.578, 30.199], [6.682, 3.176, 30.148], [6.613, 4.617, 27.873], [4.49, 0.043, 32.371], [4.464, 1.675, 34.479], [6.683, 3.179, 34.538], [6.693, 4.732, 32.344], [4.495, 6.263, 27.842], [4.465, 7.715, 30.113], [6.676, 9.448, 30.158], [6.695, 10.944, 27.782], [4.49, 6.272, 32.367], [4.558, 7.812, 34.564], [6.677, 9.446, 34.53], [6.684, 11.122, 32.44]]}, "superlattice_after_relaxing": {"cell_A": [[8.927, 0.0, 0.0], [0.0, 12.624, 0.0], [0.0, 0.0, 35.694]], "symbols": ["Hg", "Te", "Hg", "Te", "Zn", "Te", "Hg", "Te", "Hg", "Te", "Hg", "Te", "Hg", "Te", "Zn", "Te", "Zn", "Te", "Hg", "Te", "Zn", "Te", "Zn", "Te", "Hg", "Te", "Zn", "Te", "Zn", "Te", "Zn", "Te", "Hg", "Te", "Hg", "Te", "Zn", "Te", "Hg", "Te", "Hg", "Te", "Hg", "Te", "Hg", "Te", "Zn", "Te", "Zn", "Te", "Hg", "Te", "Zn", "Te", "Zn", "Te", "Hg", "Te", "Zn", "Te", "Zn", "Te", "Zn", "Te", "In", "Sb", "In", "Sb", "Al", "Sb", "Al", "Sb", "In", "Sb", "In", "Sb", "Al", "Sb", "In", "Sb", "In", "Sb", "Al", "Sb", "Al", "Sb", "Al", "Sb", "Al", "Sb", "In", "Sb", "Al", "Sb", "Al", "Sb", "In", "Sb", "In", "Sb", "Al", "Sb", "Al", "Sb", "In", "Sb", "In", "Sb", "Al", "Sb", "In", "Sb", "In", "Sb", "Al", "Sb", "Al", "Sb", "Al", "Sb", "Al", "Sb", "In", "Sb", "Al", "Sb", "Al", "Sb"], "positions_A": [[8.888, 12.729, 0.887], [0.005, 1.326, 3.468], [2.283, 2.96, 3.371], [2.233, 4.639, 1.077], [8.881, 12.451, 5.626], [8.811, 1.474, 7.686], [2.275, 2.988, 7.719], [2.351, 4.768, 5.53], [8.892, 6.388, 0.873], [8.818, 7.894, 3.289], [2.273, 9.394, 3.429], [2.316, 11.075, 1.131], [8.89, 6.267, 5.587], [0.008, 8.037, 7.784], [2.279, 9.422, 7.773], [2.233, 11.061, 5.71], [4.491, 12.594, 1.004], [4.481, 1.216, 3.364], [6.669, 2.973, 3.431], [6.694, 4.567, 1.069], [4.507, 12.446, 5.615], [4.582, 1.353, 7.784], [6.652, 2.999, 7.766], [6.58, 4.647, 5.699], [4.496, 6.416, 0.891], [4.582, 7.771, 3.415], [6.659, 9.397, 3.369], [6.608, 10.934, 1.143], [4.51, 6.284, 5.599], [4.466, 7.904, 7.693], [6.661, 9.409, 7.749], [6.693, 10.925, 5.56], [8.884, 12.466, 9.995], [0.005, 1.329, 12.395], [2.289, 2.971, 12.28], [2.222, 4.624, 10.01], [8.885, 12.458, 14.564], [8.825, 1.579, 16.578], [2.261, 3.195, 16.822], [2.352, 4.764, 14.445], [8.876, 6.274, 9.975], [8.81, 7.939, 12.245], [2.27, 9.442, 12.298], [2.347, 10.949, 9.913], [8.904, 6.25, 14.492], [0.002, 8.014, 16.719], [2.27, 9.455, 16.745], [2.236, 11.044, 14.625], [4.51, 12.454, 9.958], [4.476, 1.207, 12.222], [6.659, 2.996, 12.311], [6.687, 4.503, 9.929], [4.5, 12.446, 14.48], [4.555, 1.504, 16.541], [6.646, 3.123, 16.759], [6.59, 4.654, 14.594], [4.493, 6.281, 10.017], [4.581, 7.81, 12.403], [6.651, 9.437, 12.27], [6.579, 10.822, 10.002], [4.504, 6.264, 14.549], [4.472, 7.858, 16.719], [6.666, 9.444, 16.688], [6.689, 10.928, 14.477], [8.889, 0.009, 18.954], [8.826, 1.685, 21.22], [2.237, 3.264, 21.27], [2.316, 4.857, 18.967], [8.896, 0.15, 23.415], [8.925, 1.784, 25.54], [2.245, 3.263, 25.635], [2.229, 4.914, 23.551], [8.858, 6.314, 19.006], [-0.007, 7.903, 21.309], [2.251, 9.554, 21.18], [2.236, 11.025, 18.811], [8.892, 6.351, 23.453], [8.83, 7.989, 25.542], [2.251, 9.541, 25.565], [2.235, 11.316, 23.38], [4.494, 0.013, 18.969], [4.555, 1.67, 21.244], [6.678, 3.28, 21.192], [6.59, 4.66, 18.894], [4.485, 0.142, 23.429], [4.461, 1.755, 25.555], [6.679, 3.259, 25.602], [6.691, 4.806, 23.409], [4.513, 6.342, 18.958], [4.47, 7.823, 21.194], [6.673, 9.56, 21.243], [6.686, 10.945, 18.814], [4.491, 6.35, 23.422], [4.559, 7.909, 25.599], [6.675, 9.547, 25.605], [6.682, 11.23, 23.521], [8.892, 0.129, 27.82], [8.83, 1.711, 30.145], [2.245, 3.283, 30.18], [2.315, 4.806, 27.804], [8.894, 0.157, 32.309], [8.928, 1.765, 34.429], [2.279, 3.187, 34.568], [2.242, 4.894, 32.502], [8.896, 6.361, 27.831], [0.004, 7.857, 30.203], [2.251, 9.526, 30.159], [2.23, 11.124, 27.867], [8.897, 6.336, 32.373], [8.826, 8.033, 34.412], [2.242, 9.562, 34.452], [2.24, 11.355, 32.302], [4.496, 0.13, 27.865], [4.559, 1.682, 30.217], [6.678, 3.281, 30.14], [6.609, 4.713, 27.862], [4.494, 0.173, 32.408], [4.469, 1.625, 34.643], [6.653, 3.174, 34.519], [6.684, 4.797, 32.364], [4.493, 6.355, 27.8], [4.464, 7.795, 30.064], [6.68, 9.521, 30.197], [6.694, 11.023, 27.814], [4.49, 6.345, 32.298], [4.562, 8.002, 34.376], [6.679, 9.588, 34.547], [6.686, 11.246, 32.449]]}, "run_times": ["r²SCAN+rVV10 relaxation of a strained layer in VASP, 2 runs (32 atoms): 1,213 to 2,284 s each on 16 vCPUs (AMD EPYC, Intel Xeon).", "r²SCAN and HSE06 levels of a strained layer in VASP, 2 runs (32 atoms): 1,905 to 3,170 s each on 16 vCPUs (AMD EPYC).", "r²SCAN levels of a strained layer, without and with spin–orbit coupling, in VASP, 2 runs (32 atoms): 640 to 1,056 s each on 16 vCPUs (AMD EPYC).", "r²SCAN relaxation of the superlattice in VASP (128 atoms): 3,100 s on 60 vCPUs (AMD EPYC)."]}